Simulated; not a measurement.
{"formula": "YIn3S6", "space_group": "P2_1/m", "property": "band gap under pressure", "method": {"name": "r²SCAN, from cells of slightly less and more volume with the shape and atoms relaxed, at 0 K", "program": "dft", "known_error": "In our tests of r²SCAN on nine mostly stiff crystals without moments, the gap's dE/d ln V was on average 1.0 eV from the measured one and its dE/dP 7 meV per GPa, though a soft crystal's error per GPa can be many times that."}, "notes": ["The remaining notes are on the crystal's structure and ground state.", "The gap in r²SCAN is typically 20 to 30% too narrow, by our tests."], "structure": {"cell": {"a": 10.85, "b": 3.852, "c": 11.221, "beta": 111.95}, "sites": [["Y", "2e", 0.2019, 0.25, 0.051], ["In", "2e", 0.334, 0.25, 0.4387], ["In", "2e", 0.5962, 0.25, 0.1692], ["In", "2e", 0.9824, 0.25, 0.7048], ["S", "2e", 0.1049, 0.25, 0.4515], ["S", "2e", 0.2396, 0.25, 0.7976], ["S", "2e", 0.5616, 0.25, 0.3961], ["S", "2e", 0.5895, 0.25, 0.9283], ["S", "2e", 0.7606, 0.25, 0.7449], ["S", "2e", 0.9631, 0.25, 0.101]], "relaxed_in": "r²SCAN", "starting_structure": "a calculated one from the Alexandria database"}, "values": {"gap_slope_with_pressure_meV_per_GPa": 80.9, "gap_slope_with_log_volume_eV": -5.59, "least_direct_gap_slope_with_log_volume_eV": -5.64, "hydrostatic_bulk_modulus_GPa": 69.2}, "ground_state": {"method": "r²SCAN", "program": "dft", "energy_above_hull_meV_per_atom": 34, "band_gap_eV": 1.57, "magnetic_order": "none"}, "notes_on_the_results": {"notes": ["With 2% less and more volume (steps of 0.02 in ln V), and the shape and atoms relaxed, the pressure changes by +1.48 and −1.29 GPa, which is a bulk modulus of 69.2 GPa. Each 1% of volume changes a by 0.23%, b by 0.28% and c by 0.52%, and the angles too.", "The r²SCAN gap changes by +115 meV when squeezed and by −108 meV when stretched, so dE/d ln V is −5.59 eV and dE/dP is 80.9 meV per GPa.", "The least direct gap changes by +116 meV when squeezed and by −109 meV when stretched, so its dE/d ln V is −5.64 eV and its dE/dP is 81.5 meV per GPa."]}, "run_times": {"this_property": ["r²SCAN relaxation in a fixed cell, 7 runs (20 atoms, 90 k-points): from 18 s (3 steps) to 35 s (5 steps) on 16 vCPUs (AMD EPYC), summing to 3.1 min.", "r²SCAN single point with band energies, 3 runs (20 atoms, 24 k-points, bands at 34 k-points): 9 to 12 s each on 16 vCPUs (AMD EPYC), summing to 32 s.", "Together these used 59 vCPU-minutes."]}}